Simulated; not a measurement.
{"formula": "NaAgZrSe3", "space_group": "P2_1/m", "property": "Bader charges", "method": {"name": "r²SCAN, with Bader's analysis of the density", "program": "our DFT code", "known_error": "In our tests on over 100 crystals, our DFT code's and VASP's mean charges of an element differed by 0.01 e in the median, and by about 0.3 e at most, in perchlorates, where our DFT code's match a calculation with all the electrons."}, "notes": ["Sites are numbered by element in the order of the structure's list, and are given only where an element's atoms differ by 0.05 e or more.", "A Bader charge is not an oxidation state: in a salt it's usually smaller, and in an alloy it also counts how the atoms share the space.", "Our own script averages the atoms' charges, and gives any maximum of the density on a bond between two like atoms of a non-metal or metalloid to those atoms.", "The remaining notes are on the crystal's structure and ground state.", "r²SCAN puts Cu's and Ag's filled d levels too high, so such a compound's gap is typically 0.6 to 1.1 eV too narrow, and can close."], "values": {"mean_charges_e": {"Na": 0.88, "Ag": 0.14, "Zr": 2.04, "Se": -1.02}, "charges_of_unlike_sites_e": {"Se1": -0.98, "Se2": -1.18, "Se3": -0.9}, "mean_basin_volumes_Å3": {"Na": 10.4, "Ag": 19.4, "Zr": 13.6, "Se": 33.1}}, "structure": {"cell": {"a": 7.772, "b": 3.93, "c": 9.707, "beta": 105.86}, "sites": [["Na", "2e", 0.257, 0.25, 0.2965], ["Ag", "2e", 0.0776, 0.25, 0.5998], ["Zr", "2e", 0.688, 0.25, 0.1661], ["Se", "2e", 0.0857, 0.25, 0.8658], ["Se", "2e", 0.5684, 0.25, 0.8663], ["Se", "2e", 0.7106, 0.25, 0.4458]], "relaxed_in": "r²SCAN", "starting_structure": "a calculated one from the Alexandria database"}, "ground_state": {"method": "r²SCAN", "program": "our DFT code", "energy_above_hull_meV_per_atom": 16, "magnetic_order": "none"}, "run_times": {"this_property": ["Our DFT code, r²SCAN single point with Bader charges (12 atoms, 140 k-points): 61 s on 4 vCPUs (Intel Xeon)."]}}